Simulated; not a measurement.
{"formula": "Ba2SrLaS4", "space_group": "P2/m", "property": "optical response and colour of a metal", "method": {"name": "r²SCAN+rVV10", "program": "dft", "known_error": "In our tests on 21 metals, its reflectance near 633 nm missed the measured one by 4 percentage points in the median, but by 19 to 28 in copper, TiN and AuAl₂, and in an earlier test by 38 in VN."}, "notes": ["The spectrum is that of independent particles, without local fields or spin–orbit coupling. The free electrons' damping isn't calculated, but taken as 0.1 eV. The transitions between bands are smeared by 0.1 eV, and their lifetimes, which would smooth peaks and dips, are left out.", "A reflectance is a flat surface's at normal incidence, and the colour is that of its mirror reflection in daylight. They and ε are means over polarisations. The film is free-standing and has that mean ε, and the sunlight is AM1.5G. The sphere is far smaller than the wavelength, and a value for a range is a mean over photon energy.", "r²SCAN+rVV10 misplaces the f levels of La, so the transitions from or to them are unreliable.", "The lowest plasmon is taken as the first energy at which ε₁ rises through zero with an ε₂ under 2, or under 5 if that zero is sharp. The strongest peak of energy loss can lie far higher."], "values": {"unscreened_plasma_energy_of_free_electrons_eV": 3.14, "least_unscreened_plasma_energy_over_polarisations_eV": 2.96, "polarisation_of_plasmon_and_onset": "none, as they are those of the mean ε", "lowest_plasmon_eV": 1.39, "interband_onset_eV": 0.69, "width_of_clear_window_above_plasmon_eV": 2.11, "reflectance_percent": {"450 nm": 12, "550 nm": 7, "633 nm": 5, "650 nm": 5}, "permittivity_at_633_nm": {"ε1": 2.2, "ε2": 0.69}, "interband_ε2": {"0.5 eV": 0.1, "0.75 eV": 1.5, "1 eV": 0.59, "1.25 eV": 0.34, "1.5 eV": 0.44, "2 eV": 0.51, "3 eV": 0.08, "5 eV": 4.7}, "colour_CIELAB": {"L*": 33, "a*": -1, "b*": -14, "C*": 14}, "sunlight_absorbed_by_an_opaque_piece_percent": 71, "daylight_through_a_10_nm_film_percent": 94, "width_of_hyperbolic_range_eV": 0.0, "absorption_of_a_small_sphere_in_water_um2_per_um3": {"400 to 700 nm": 2.1, "700 to 1350 nm": 24}, "mean_interband_ε2_from_800_to_2500_nm": 0.61}, "structure": {"cell": {"a": 7.483, "b": 4.316, "c": 7.588, "beta": 109.17}, "sites": [["Ba", "1a", 0, 0, 0], ["Ba", "1e", 0.5, 0.5, 0], ["Sr", "1f", 0, 0.5, 0.5], ["La", "1g", 0.5, 0, 0.5], ["S", "2m", 0.2489, 0, 0.7294], ["S", "2n", 0.262, 0.5, 0.2728]], "relaxed_in": "r²SCAN+rVV10", "starting_structure": "a calculated one from the Alexandria database"}, "ground_state": {"method": "r²SCAN+rVV10", "program": "dft", "energy_above_hull_meV_per_atom": 27, "magnetic_order": "none"}, "notes_on_the_results": {"notes": ["The free electrons' plasma energy is 3.14 eV (3.2 at 53° from a, 3.2 along b and 3.0 at 34° from c). With the transitions between bands, the lowest plasmon lies at 1.39 eV, where the mean ε₁ rises through zero and ε₂, with the free electrons' part, is 0.69.", "Up to 8 eV, the mean ε₂ of the transitions between bands has local peaks of 1.6 at 0.8 eV, 0.77 at 1.8 eV and 6.7 at 6.8 eV. It first reaches 1 at 0.69 eV. It stays under 1 from the plasmon up to 3.50 eV, which is a clear window of 2.11 eV.", "Between 0.5 and 5 eV, a small sphere of it in water absorbs with its most prominent peak at 1.10 eV, where its cross-section for each volume is 107 μm² per μm³ and ε is −3.5 + 0.91i for the polarisation that absorbs most. The sphere's plasmon needs ε₁ near −3.5 and a small ε₂.", "From 7.84 eV to 8 eV, the highest that is looked at, ε₁ is negative for one polarisation and positive for another. But to count as hyperbolic it has to be larger in size than ε₂ in both, and no such range is 0.05 eV wide. Within that stretch it comes nearest at 7.99 eV, where ε is −0.54 + 6.0i at 49° from c and 0.60 + 5.8i at 30° from a."]}, "run_times": {"this_property": ["r²SCAN+rVV10 single point with independent-particle optics (8 atoms, 250 k-points, 124 bands, k·p interpolation between the k-points): 39 s on 16 vCPUs (AMD EPYC)."]}}